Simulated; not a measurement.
{"formula": "K6Hg2O", "space_group": "Fm-3m", "property": "relaxed structure and formation energy", "method": {"name": "r²SCAN", "program": "our DFT code", "known_error": "On alloys and other crystals with few anions or none in our tests, it missed measured formation enthalpies by 0.05 eV per atom and volumes by 1.5% on average. Its competing phases and elements may have used any of our builds. Put on one zero, their energies agreed within 0.13 meV per atom in nine of ten, but about one magnetic run in fifty ended in another state."}, "notes": ["A learned potential took the relaxation's first steps, and DFT finished it. No distortion of lower symmetry was looked for, except any that an order of spins or orbitals brings, so the crystal may be unstable against one.", "The values with spin–orbit coupling rest on a further run, with no atom moved. All the others leave it out. In our tests on six compounds, our DFT code and VASP differed by 0.01 eV per atom on average in the coupling's effect on the formation energy.", "The hull is built from a list of measured and predicted phases of these elements, in the same method. Most of those were relaxed by a learned potential and then loosely by DFT, which in a few left the potential's cell as it was.", "The states at the Fermi level are averaged over about 0.1 eV.", "The formation energy is relative to bcc K, solid Hg and O₂ molecules.", "Our list of phases has no other structure of this formula, so none was compared."], "caution": "Some of these results are doubtful; see the notes after them.", "structure": {"cell": {"a": 11.213}, "sites": [["K", "24e", 0.2289, 0, 0], ["Hg", "8c", 0.25, 0.25, 0.25], ["O", "4a", 0, 0, 0]], "relaxed_in": "r²SCAN", "before_relaxation": {"source": "a calculated one from the Alexandria database", "space_group": "Fm-3m", "cell": {"a": 11.421}, "sites": [["K", "24e", 0.229, 0, 0], ["Hg", "8c", 0.25, 0.25, 0.25], ["O", "4a", 0, 0, 0]]}}, "values": {"formation_energy_eV_per_atom": -0.469, "energy_above_hull_meV_per_atom": 38, "cohesive_energy_eV_per_atom": 1.45, "band_gap_eV": 0.0, "states_at_fermi_level_per_eV_per_atom": 0.59, "unenhanced_sommerfeld_coefficient_mJ_per_K2_per_mol_of_atoms": 1.39, "density_g_per_cm3": 3.07, "volume_Å3_per_atom": 39.16, "magnetic_order": "none", "formation_energy_with_spin_orbit_eV_per_atom": -0.491, "band_gap_with_spin_orbit_eV": 0.0, "states_at_fermi_level_with_spin_orbit_per_eV_per_atom": 0.43, "dimensions_of_bonding": 3, "is_polar": false, "nearest_neighbours_Å": {"K–O": 2.57, "K–Hg": 3.97}, "neighbours": {"K": "1 O at 2.57 Å, 4 K at 3.63 Å and 4 Hg at 3.97 Å", "Hg": "12 K at 3.97 Å [cuboctahedron]", "O": "6 K at 2.57 Å [OK₆ octahedron]"}, "lowest_mixture_of_other_formulas": [{"formula": "KHg", "space_group": "P-1", "share_of_atoms": 0.444, "formation_energy_eV_per_atom": -0.265, "structure_is_from": "the Materials Project"}, {"formula": "K2O", "space_group": "Fm-3m", "share_of_atoms": 0.333, "formation_energy_eV_per_atom": -1.167, "structure_is_from": "the Materials Project"}, {"formula": "K", "share_of_atoms": 0.222}], "energy_above_that_mixture_meV_per_atom": 38}, "notes_on_the_results": {"notes": ["Weak moments appear on a coarse mesh of k-points, but not on the finest.", "Spin–orbit coupling's change in the states at the Fermi level is so large that it may come from a sharp peak in the density of states, and is then unreliable."]}, "run_times": {"relaxation_and_ground_state": ["The learned potential PET-MAD, first guess at the structure, which DFT may not use (9 atoms): 10 s on 4 vCPUs (Intel Xeon).", "Our DFT code, r²SCAN single point, 6 runs (9 atoms): from 9 s (5×5×5 k-mesh, light settings) to 81 s (5×5×5 k-mesh, spin-polarised, light settings) on 4 vCPUs (Intel Xeon), summing to 3.1 min.", "Our DFT code, r²SCAN single point (18 atoms, 64 k-points, spin-polarised, light settings): 16 s on 16 vCPUs (Intel Xeon).", "Our DFT code, r²SCAN relaxation, 4 runs (9 atoms, spin-polarised): from 13 s (5×5×5 k-mesh, 4 steps) to 30 s (7×7×7 k-mesh, 2 steps) on 16 vCPUs (Intel Xeon), summing to 85 s.", "Our DFT code, r²SCAN single point with band energies (9 atoms, 5×5×5 k-mesh, bands at 47 k-points): 19 s on 4 vCPUs (Intel Xeon).", "Our DFT code, r²SCAN single point with density of states (9 atoms, 4×4×4 k-mesh, 8×8×8 k-mesh for the density of states): 14 s on 4 vCPUs (Intel Xeon).", "Our DFT code, r²SCAN+SOC single point with density of states (9 atoms, 4×4×4 k-mesh, 8×8×8 k-mesh for the density of states): 15 s on 16 vCPUs (Intel Xeon).", "Together these used 46 vCPU-minutes."]}}